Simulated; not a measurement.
{"formula": "CaLa4Te5", "space_group": "I4/mmm", "property": "relaxed structure and formation energy", "method": {"name": "r²SCAN+rVV10", "program": "dft", "known_error": "On compounds with a large volume per atom in our tests, it missed measured formation enthalpies by 0.06 eV per atom and volumes by 1.7% on average. Its competing phases and elements may have used one too. Put on one zero, their energies agreed within 0.13 meV per atom in nine of ten, but about one magnetic run in fifty ended in another state."}, "notes": ["A learned potential took the relaxation's first steps, and DFT finished it. No distortion of lower symmetry was looked for, except any that an order of spins or orbitals brings, so the crystal may be unstable against one.", "The values with spin–orbit coupling rest on a further run, with no atom moved. All the others leave it out.", "The hull is built from a list of measured and predicted phases of these elements, in the same method. Most of those were relaxed by a learned potential and then loosely by DFT, which in a few left the potential's cell as it was.", "The states at the Fermi level are averaged over about 0.1 eV.", "A label such as La1 counts that element's sites, in the structure's order.", "The formation energy is relative to fcc Ca, double hcp La and trigonal Te.", "Our list of phases has no other structure of this formula, so none was compared."], "values": {"formation_energy_eV_per_atom": -1.845, "energy_above_hull_meV_per_atom": 14, "cohesive_energy_eV_per_atom": 5.01, "band_gap_eV": 0.0, "states_at_fermi_level_per_eV_per_atom": 0.6, "unenhanced_sommerfeld_coefficient_mJ_per_K2_per_mol_of_atoms": 1.42, "density_g_per_cm3": 6.13, "volume_Å3_per_atom": 33.4, "magnetic_order": "none", "formation_energy_with_spin_orbit_eV_per_atom": -1.838, "band_gap_with_spin_orbit_eV": 0.0, "states_at_fermi_level_with_spin_orbit_per_eV_per_atom": 0.6, "dimensions_of_bonding": 3, "is_polar": false, "nearest_neighbours_Å": {"Ca–Te": 3.14, "La–Te": 3.22}, "neighbours": {"Ca": "6 Te (2 at 3.14 and 4 at 3.22 Å) [CaTe₆ octahedron]", "La1": "6 Te (4 at 3.22, 1 at 3.24 and 1 at 3.27 Å) [LaTe₆ octahedron]", "La2": "6 Te (5 at 3.22 and 1 at 3.27 Å) [LaTe₆ octahedron]", "Te1": "4 Ca at 3.22 Å and 2 La at 3.27 Å", "Te2": "1 Ca at 3.14 Å and 5 La (4 at 3.22 and 1 at 3.27 Å)", "Te3": "6 La (5 at 3.22 and 1 at 3.24 Å)"}, "lowest_mixture_of_other_formulas": [{"formula": "LaTe", "space_group": "Fm-3m", "share_of_atoms": 0.8, "formation_energy_eV_per_atom": -1.842, "structure_is_from": "the Materials Project"}, {"formula": "CaTe", "space_group": "Fm-3m", "share_of_atoms": 0.2, "formation_energy_eV_per_atom": -1.927, "structure_is_from": "the Materials Project"}], "energy_above_that_mixture_meV_per_atom": 14}, "structure": {"cell": {"a": 4.549, "c": 32.275}, "sites": [["Ca", "2a", 0, 0, 0], ["La", "4e", 0, 0, 0.1985], ["La", "4e", 0, 0, 0.3986], ["Te", "2b", 0, 0, 0.5], ["Te", "4e", 0, 0, 0.0972], ["Te", "4e", 0, 0, 0.2989]], "relaxed_in": "r²SCAN+rVV10", "before_relaxation": {"source": "a calculated one from the Alexandria database", "space_group": "I4/mmm", "cell": {"a": 4.568, "c": 32.39}, "sites": [["Ca", "2a", 0, 0, 0], ["La", "4e", 0, 0, 0.199], ["La", "4e", 0, 0, 0.3983], ["Te", "2b", 0, 0, 0.5], ["Te", "4e", 0, 0, 0.0975], ["Te", "4e", 0, 0, 0.299]]}}, "notes_on_the_results": {"notes": ["Through its 6 Te, Ca shares edges with 4 Ca and 8 La, and corners with 4 Ca (Ca–Te–Ca 180°) and 2 La. Through its 6 Te, La1 shares edges with 12 La, and corners with 1 Ca and 5 La (La–Te–La 177 to 180°). Through its 6 Te, La2 shares edges with 4 Ca and 8 La, and corners with 6 La (La–Te–La 175 to 180°).", "The relaxed crystal is itself among the listed phases, one from Alexandria.", "No lower state came from starting with parallel or opposed spins."]}, "run_times": {"relaxation_and_ground_state": ["The learned potential PET-MAD, first guess at the structure, which DFT may not use (10 atoms): 16 s on 4 vCPUs (AMD EPYC).", "r²SCAN+rVV10 single point, 9 runs (10 atoms): from 16 s (128 k-points, light settings) to 43 s (128 k-points, spin-polarised, light settings) on 4 vCPUs (AMD EPYC), summing to 4.6 min.", "r²SCAN+rVV10 single point, 2 runs (20 atoms, 64 k-points, spin-polarised, light settings): 11 to 15 s each on 16 vCPUs (AMD EPYC).", "r²SCAN+rVV10 relaxation (10 atoms, 128 k-points, 7 steps): 16 s on 16 vCPUs (AMD EPYC).", "r²SCAN+rVV10 single point with band energies (10 atoms, 144 k-points, bands at 91 k-points): 20 s on 16 vCPUs (AMD EPYC).", "r²SCAN+rVV10 single point with density of states (10 atoms, 81 k-points, 648-point k-mesh for the density of states): 13 s on 16 vCPUs (AMD EPYC).", "r²SCAN+rVV10+SOC single point with density of states (10 atoms, 81 k-points, 648-point k-mesh for the density of states): 39 s on 16 vCPUs (AMD EPYC).", "Together these used 50 vCPU-minutes."]}}